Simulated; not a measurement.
{"formula": "LaSc3", "space_group": "Imm2", "property": "Bader charges", "method": {"name": "r²SCAN, with Bader's analysis of the density", "program": "our DFT code", "known_error": "In our tests on over 100 crystals, our DFT code's and VASP's mean charges of an element differed by 0.01 e in the median, and by about 0.3 e at most, in perchlorates, where our DFT code's match a calculation with all the electrons."}, "notes": ["A Bader charge is not an oxidation state: in a salt it's usually smaller, and in an alloy it also counts how the atoms share the space.", "Our own script averages the atoms' charges, and gives any maximum of the density on a bond between two like atoms of a non-metal or metalloid to those atoms.", "Electrons between the atoms, as in an electride, count as an atom's unless the density has a maximum there."], "caution": "Some of these results are doubtful; see the notes after them.", "structure": {"cell": {"a": 3.51, "b": 10.771, "c": 5.854}, "sites": [["La", "2a", 0, 0, 0], ["Sc", "2b", 0, 0.5, 0.017], ["Sc", "4d", 0, 0.2398, 0.3655]], "relaxed_in": "r²SCAN", "starting_structure": "a calculated one from the Alexandria database"}, "values": {"mean_charges_e": {"La": -0.28, "Sc": null}, "mean_basin_volumes_Å3": {"La": 35.0, "Sc": 23.6}, "electrons_outside_the_atoms_per_formula_unit": null}, "ground_state": {"method": "r²SCAN", "program": "our DFT code", "energy_above_hull_meV_per_atom": 98, "magnetic_order": "ferromagnetic", "kind_of_order_is_decided_in_this_method": false}, "notes_on_the_results": {"notes": ["The density has maxima away from the nuclei, whose 0.56 electrons per formula unit belong to no atom.", "Some are so faint that a small change of the density could remove them. Sc has +0.28 e with them and about +0.09 without, so its charge is not settled.", "The basins leave out 4% of the cell, where the density is under 0.001 electrons per bohr³ or belongs to no atom.", "The remaining notes are on the crystal's structure and ground state.", "The magnetic order is undecided, since the lowest states are too close to rank with confidence. DFT often gives a metal weak moments that the real one lacks, so this one's may not be real."]}, "run_times": {"this_property": ["Our DFT code, r²SCAN single point with Bader charges (4 atoms, 1,920 k-points, spin-polarised): 49 s on 16 vCPUs (AMD EPYC)."]}}